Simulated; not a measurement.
{"formula": "K2Pb2USe6", "space_group": "C2/m", "property": "effective masses", "method": {"name": "r²SCAN+rVV10 without spin–orbit coupling or phonons, as the bare bands' conductivity masses, averaged over each edge's carriers at 300 K", "program": "The DFT code and BoltzTraP2 26.3.1"}, "notes": ["A carrier's mass is the harmonic mean over directions.", "The distance to the next band is the least at one k-point, among the states within 0.1 eV of the edge.", "A density-of-states mass gives the effective density of states at 300 K, and can lie under the conductivity mass where a band isn't parabolic.", "Values are capped at 50 mₑ. A heavier mass is only rough, and the interpolation's noise can make it far too light.", "In reality an actinide's 5f bands are much changed by spin–orbit coupling and by correlation, which are left out, so the figures for any edge that is made of them are only a rough guide.", "Coordinates of k are in the reciprocal axes of the conventional cell.", "The remaining notes are on the crystal's structure and ground state.", "Without spin–orbit coupling, the gap in r²SCAN+rVV10 of a compound of Pb, Bi or Po can be far wider than the real one, as it is in PbTe and Bi₂Te₃.", "With spin–orbit coupling a gap in r²SCAN+rVV10 is usually too narrow, so it needn't be nearer the real one than the gap without."], "caution": "Some of these results are doubtful; see the notes after them.", "structure": {"cell": {"a": 7.486, "b": 12.681, "c": 7.935, "beta": 109.35}, "sites": [["K", "4g", 0, 0.1787, 0], ["Pb", "4h", 0, 0.3319, 0.5], ["U", "2c", 0, 0, 0.5], ["Se", "4i", 0.2203, 0, 0.2929], ["Se", "8j", 0.2249, 0.1499, 0.7097]], "relaxed_in": "r²SCAN+rVV10", "starting_structure": "a calculated one from the Alexandria database"}, "values": {"electron_mass_mₑ": "over 50", "electron_masses_by_direction_mₑ": {"at 2° from a": "over 50", "along b": "over 50", "at 2° from the normal to the ab plane": "over 50"}, "electron_density_of_states_mass_mₑ": 31, "effective_density_of_conduction_states_at_300_K_per_cm3": 4.3e+21, "conduction_bottom_at": "zone-boundary point k = (0.5, 0.5, 0)", "distance_to_the_next_conduction_band_eV": 0.21, "hole_mass_mₑ": 1.0, "hole_masses_by_direction_mₑ": {"along b": 0.64, "at 2° from a": 0.8, "at 2° from the normal to the ab plane": 11}, "hole_density_of_states_mass_mₑ": 3.2, "effective_density_of_valence_states_at_300_K_per_cm3": 1.5e+20, "valence_top_at": "zone-boundary point k = (0, 0, 0.5)", "distance_to_the_next_valence_band_eV": 0.33}, "ground_state": {"method": "r²SCAN+rVV10", "program": "dft", "energy_above_hull_meV_per_atom": 57, "magnetic_order": "none"}, "notes_on_the_results": {"notes": ["Electrons, whose edge lies at the zone-boundary point k = (0.5, 0.5, 0): 480 mₑ at 2° from a, 570 along b and 12000 at 2° from the normal to the ab plane, with a harmonic mean of 770. Their density-of-states mass, with all bands and valleys, is 30.9 mₑ. At the edge's own wavevector, the next band lies 0.22 eV higher. Among the states within 0.1 eV of the edge, that vertical distance falls to about 0.21 eV.", "The valence band comes within 0.02 eV of its top at the zone-boundary point k = (0.5, 0.5, 0) too.", "HSE06 puts a band edge in another valley, so the masses may differ from these.", "The gap of these bands, 0.85 eV, is well under HSE06's with spin–orbit coupling, 1.47, so their edges may be other states than the real ones, or have other shapes."], "on_the_method": {"known_error": "We have no test on bands as narrow as its electrons', whose masses depend strongly on the functional, and whose real carriers often hop as small polarons."}}, "run_times": {"this_property": ["r²SCAN+rVV10 single point with band energies, 5 runs (11 atoms, 84 k-points): from 19 s (bands at 53 k-points) to 34 s (bands at 263 k-points) on 16 vCPUs, summing to 2.1 min.", "BoltzTraP2, band interpolation and Boltzmann transport (11 atoms, 7 bands, 574 irreducible k-points): 5 s on 4 vCPUs (Intel Xeon).", "Together these used 33 vCPU-minutes."]}}